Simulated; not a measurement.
{"formula": "Cs4PrAc3S8", "space_group": "R-3m", "property": "band gap", "method": {"name": "HSE06, without phonons or spin–orbit coupling, but for the values that name the coupling", "program": "our DFT code", "known_error": "In our tests on six semiconductors with 4f electrons in the core, HSE06's gap was narrower than the measured one, mostly an edge of absorption, by 0.35 eV on average and by up to 0.6."}, "notes": ["Whether the gap is direct is left open, since the calculated cell is nearly 4 copies of a smaller one, whose bands it folds together.", "Real 4f levels can lie within the gap, and absorb light below it.", "The remaining notes are on the crystal's structure and ground state.", "Pr is calculated as trivalent, with its 4f electrons held in the core, so their moment and levels are left out. Its PAW file is pslibrary's, regenerated with an added f projector that was set by agreement with VASP.", "The ground state's values with spin–orbit coupling are our DFT code's without it, plus the changes that VASP finds in r²SCAN, since our DFT code can't add it with our PAW files that hold 4f electrons in the core."], "structure": {"cell": {"a": 8.802, "c": 24.184}, "sites": [["Cs", "3a", 0, 0, 0], ["Cs", "9e", 0.5, 0, 0], ["Pr", "3b", 0, 0, 0.5], ["Ac", "9d", 0.5, 0, 0.5], ["S", "6c", 0, 0, 0.2321], ["S", "18h", 0.1624, 0.8376, 0.5641]], "relaxed_in": "r²SCAN+rVV10", "starting_structure": "a calculated one from the Alexandria database"}, "values": {"band_gap_eV": 3.41, "gap_type": null, "least_direct_gap_eV": null, "band_gap_with_spin_orbit_eV": 3.32}, "ground_state": {"method": "r²SCAN+rVV10", "program": "our DFT code", "energy_above_hull_meV_per_atom": 6, "band_gap_eV": 2.8, "band_gap_with_spin_orbit_eV": 2.71, "magnetic_order_without_4f_moments": "none"}, "notes_on_the_results": {"notes": ["The gap with spin–orbit coupling is HSE06's, less the 0.09 eV that the coupling takes from the gap in VASP's r²SCAN on this structure. That is only an estimate. The coupling can't be added in our DFT code, since our PAW files with 4f electrons in the core are only scalar-relativistic."]}, "run_times": {"this_property": ["Our DFT code, HSE06 single point with band energies (16 atoms, 25 k-points, bands at 3 k-points): 4.7 min on 32 vCPUs (Intel Xeon)."]}}